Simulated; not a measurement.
{"formula": "CaAg3In3", "space_group": "Pmmn", "property": "optical response and colour of a metal", "method": {"name": "r²SCAN", "program": "dft", "known_error": "In our tests on 21 metals, its reflectance near 633 nm missed the measured one by 4 percentage points in the median, but by 19 to 28 in copper, TiN and AuAl₂, and in an earlier test by 38 in VN."}, "notes": ["The spectrum is that of independent particles, without local fields or spin–orbit coupling. The free electrons' damping isn't calculated, but taken as 0.1 eV. The transitions between bands are smeared by 0.1 eV, and their lifetimes, which would smooth peaks and dips, are left out.", "A reflectance is a flat surface's at normal incidence, and the colour is that of its mirror reflection in daylight. They and ε are means over polarisations. The film is free-standing and has that mean ε, and the sunlight is AM1.5G. The sphere is far smaller than the wavelength, and a value for a range is a mean over photon energy.", "r²SCAN puts the filled d bands of Ag too high, so any transitions from them begin too low, in a true metal by some tenths of an eV.", "The lowest plasmon is taken as the first energy at which ε₁ rises through zero with an ε₂ under 2, or under 5 if that zero is sharp. The strongest peak of energy loss can lie far higher. Over 8 eV ε₁ often grazes zero, so the plasmon can be many eV wide, and another zero could have counted. Its energy hasn't been tested against measurement."], "structure": {"origin_choice": 2, "cell": {"a": 4.611, "b": 7.666, "c": 9.134}, "sites": [["Ca", "2a", 0.25, 0.25, 0.2437], ["Ag", "2b", 0.25, 0.75, 0.4539], ["Ag", "4e", 0.25, 0.0294, 0.9193], ["In", "2b", 0.25, 0.75, 0.1326], ["In", "4e", 0.25, 0.0519, 0.6196]], "relaxed_in": "r²SCAN", "starting_structure": "a guess, made by putting other elements into a structure that a learned potential had relaxed, and scaling its cell"}, "values": {"unscreened_plasma_energy_of_free_electrons_eV": 4.74, "least_unscreened_plasma_energy_over_polarisations_eV": 4.15, "polarisation_of_plasmon_and_onset": "along a", "lowest_plasmon_eV": 10.21, "interband_onset_eV": null, "reflectance_percent": {"450 nm": 67, "550 nm": 67, "633 nm": 71, "650 nm": 72}, "permittivity_at_633_nm": {"ε1": -14, "ε2": 16}, "interband_ε2": {"0.5 eV": 120, "0.75 eV": 78, "1 eV": 51, "1.25 eV": 35, "1.5 eV": 25, "2 eV": 15, "3 eV": 8.8, "5 eV": 3.2}, "plasmonic_quality_−ε1/ε2_at_633_nm": 0.88, "colour_CIELAB": {"L*": 86, "a*": 1, "b*": 0, "C*": 1}, "sunlight_absorbed_by_an_opaque_piece_percent": 27, "daylight_through_a_10_nm_film_percent": 24, "width_of_hyperbolic_range_eV": 0.0, "absorption_of_a_small_sphere_in_water_um2_per_um3": {"400 to 700 nm": 16, "700 to 1350 nm": 3.4}, "mean_interband_ε2_from_800_to_2500_nm": 56}, "ground_state": {"method": "r²SCAN", "program": "dft", "energy_above_hull_meV_per_atom": 48, "magnetic_order": "none"}, "notes_on_the_results": {"notes": ["The free electrons' plasma energy is 4.74 eV (5.6 along a, 4.4 along b and 4.2 along c). The plasmon is given for light polarised along a, where the crystal conducts best. With the transitions between bands, the lowest plasmon lies at 10.21 eV, where that polarisation's ε₁ rises through zero and ε₂, with the free electrons' part, is 0.71.", "For light polarised along a, the ε₂ of the transitions between bands is already over 1 at 0.3 eV, the lowest energy that is looked at, so no onset is given. A clear window, in which it stays under 1 just above the plasmon, is looked for only where the plasmon lies under 5 eV.", "At 633 nm, by axis, ε is −15 + 16i along a, −9.4 + 18i along b and −19 + 15i along c. Depending on the polarisation, it reflects 72% along a, 64% along b and 77% along c, a contrast of 13 points.", "The absorption of a small sphere of it in water has no strong, clear peak between 0.5 and 5 eV, but rises to 162 μm² per μm³ by 5 eV. The sphere's plasmon needs ε₁ near −3.5 and a small ε₂."]}, "run_times": {"this_property": ["r²SCAN single point with independent-particle optics (14 atoms, 200 k-points, 100-point k-mesh for the optics, 210 bands, k·p interpolation between the k-points): 3.7 min on 4 vCPUs (Intel Xeon)."]}}